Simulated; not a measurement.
{"material": "amorphous SiO₂/largely crystalline HfO₂ with an oxide layer of 50% Tb and 50% Tm", "family": "dipole layers between amorphous silica and largely crystalline hafnia", "design": {"dopant": "Tb", "codopant": "Tm", "share": 50}, "added_cations_1e14_per_cm2": {"Tb": 3.63, "Tm": 3.63}, "method": "Learned potentials made this structure. NEP89 quenched the two films, and PET-MAD relaxed them, and then, with every mass set to 25 u, melted the middle of the stack at 5000 K, held it at 3200 K for 4.5 ps, cooled it to 1400 K in 9 ps and then to 100 K, and relaxed it. r²SCAN in our DFT code at 500 eV (PAW, Γ point, dipole correction) then relaxed it for up to 12 steps, towards 0.12 eV/Å. Atoms tagged 0 stayed where the potentials put them, and those tagged 2 moved as one body. The undoped stacks' and crystalline oxides' values were calculated beforehand in our DFT code, with the same PAW files. A threshold shift is the vacuum step of a blank, which is the same stack with a layer of HfO₂, less this stack's. The learned potential is poor for open 4f shells, so it melted Y in place of Tb, and only the DFT relaxation tells the two apart. There Tb is trivalent, with its 4f electrons held in the core, so their levels are left out of the gap. The learned potential is poor for open 4f shells, so it melted Lu in place of Tm, and only the DFT relaxation tells the two apart. There Tm is trivalent, with its 4f electrons held in the core, so their levels are left out of the gap.", "check_against_measurements": "This method missed its check: for six elements, differences between mean shifts were 0.32 V off, where 0.25 was allowed and predicting no change gives 0.44. That supports a large change's direction, and not its size. The other quantities are unchecked. No measured shift was compared for Tb. No measured shift was compared for Tm.", "limits": "There is no silicon channel, gate metal or fixed charge, and the layer was put at the interface by hand. The potentials have no explicit long-range electrostatics. PET-MAD's energies favour large dipoles more than r²SCAN's do, so it probably exaggerates differences between layers. The slab's free faces can set its gap. The melt's height is fixed by an assumed volume for each oxide, which the added thickness mostly repeats.", "note": "This is one small glass. Its step scatters from glass to glass by 0.6 to 1.2 V, depending on the layer, so only the mean of many is a prediction. A state's shares are as our DFT code divides it among the atoms, and another division would give other shares.", "caution": "Some of these results are doubtful; see the notes after them.", "zero_of_the_shifts": "The blank only adds HfO₂ to HfO₂, which should shift nothing, yet its vacuum step lies 0.26 ± 0.05 V from that of the stack with no layer, for an unknown cause. So the zero of these shifts is unsure by about that much, and those from the blank were mostly more negative than the measured ones.", "threshold_shift_of_all_cells_V": {"mean": -0.295, "standard_error": 0.077, "cells": 128, "mean_from_the_stack_with_no_layer": -0.03}, "r2SCAN": {"vacuum_step_hafnia_less_silica_eV": -1.312, "slab_gap_eV": 4.066, "highest_filled_state_shares": {"O": 0.95, "Si": 0.0, "Hf": 0.04, "Tb": 0.0, "Tm": 0.01}, "lowest_empty_state_shares": {"O": 0.53, "Si": 0.02, "Hf": 0.3, "Tb": 0.05, "Tm": 0.09}, "threshold_shift_V": -0.295, "largest_force_left_eV_per_angstrom": 0.094, "dopants": {"Tb": {"effective_coordination_number": 5.26, "oxygen_bond_angstrom": 2.285, "share_of_its_oxygens_on_Si": 0.48, "share_of_its_oxygens_on_Hf": 0.57}, "Tm": {"effective_coordination_number": 5.3, "oxygen_bond_angstrom": 2.24, "share_of_its_oxygens_on_Si": 0.47, "share_of_its_oxygens_on_Hf": 0.53}}, "Si_O_Si_bridges": 40, "oxygens_on_one_Si": 16, "O_O_bonds": 0}, "structure_from_the_learned_potentials": {"cell_angstrom": [10.5, 10.5, 29.0], "elements": "O O O Si O Si O Si O O O Si Si O Si O Si O O Si O O O Si Si O O O Si Si O Si O Si O Si O Si O Si O O Si O Si O O O O Si O O O O O O O O O O Si O Si O Si O O O O O Si O Hf Hf O Hf O O O O O O Hf O Hf Hf O Hf O Hf O O O O O Hf Hf Hf O O Hf O Hf O O O O Hf Hf O O O Hf O O O Hf O O Hf O O O Hf O O O O O O Hf O Hf O O O Hf O O Hf O O Hf O Tb Tm O Tm Tb O O O O O O O Tm Tm O O Tb Tb O O", "tags": "11101001101000111110100100000011100101010110010010110101001111001000111022211212212212111122111211121212112121212212112221222121211121221212122111111111111111111111", "positions_angstrom": [[2.482, 5.882, 9.896], [5.985, 1.417, 12.321], [4.711, 0.535, 9.861], [3.048, 6.274, 8.419], [5.771, 5.881, 9.768], [3.704, 4.766, 5.954], [3.866, 1.414, 7.464], [6.749, 2.851, 12.548], [2.212, 9.88, 9.93], [5.513, 8.206, 5.339], [8.446, 6.79, 14.09], [8.765, 9.824, 6.272], [5.03, 0.634, 8.281], [2.208, 0.648, 5.515], [2.43, 9.358, 11.462], [1.881, 9.374, 18.083], [5.661, 7.328, 8.983], [9.099, 8.138, 11.839], [8.44, 1.597, 9.82], [8.962, 6.721, 6.463], [1.063, 6.133, 12.291], [8.94, 5.704, 7.742], [10.147, 10.12, 5.427], [2.428, 6.283, 11.472], [7.987, 1.631, 8.258], [7.657, 6.452, 5.492], [0.04, 3.918, 8.9], [5.44, 9.821, 7.389], [5.764, 9.775, 5.782], [8.961, 4.293, 8.539], [6.086, 3.832, 11.377], [7.895, 7.488, 12.716], [0.739, 1.393, 8.892], [3.611, 1.467, 5.864], [2.461, 5.691, 5.351], [0.398, 4.08, 19.129], [8.666, 0.412, 7.461], [9.134, 1.739, 11.271], [1.766, 6.825, 7.597], [0.925, 10.3, 9.035], [6.324, 6.992, 7.536], [8.1, 4.569, 9.894], [3.638, 4.646, 13.674], [6.371, 1.542, 8.331], [6.106, 6.777, 5.931], [9.164, 0.249, 11.934], [8.414, 3.063, 7.609], [5.112, 5.533, 5.528], [3.012, 7.842, 11.553], [1.471, 6.856, 5.988], [6.172, 8.486, 9.965], [10.177, 9.577, 9.821], [4.819, 0.511, 5.187], [7.39, 1.301, 15.389], [8.879, 8.308, 6.868], [7.253, 6.208, 11.899], [3.632, 4.993, 7.574], [3.628, 3.132, 5.541], [3.559, 10.331, 12.124], [0.077, 2.434, 11.152], [9.971, 9.428, 11.429], [6.646, 3.618, 13.964], [1.202, 9.896, 5.934], [1.726, 8.403, 5.454], [6.828, 5.158, 10.72], [1.096, 9.805, 7.538], [4.09, 7.516, 8.617], [7.354, 10.024, 5.455], [8.322, 2.682, 12.275], [3.531, 5.297, 12.201], [0.876, 2.774, 9.754], [10.402, 6.494, 5.721], [4.125, 9.379, 23.379], [9.382, 9.374, 23.391], [5.272, 0.626, 23.813], [3.091, 9.287, 19.701], [2.152, 5.69, 18.1], [0.346, 2.374, 21.994], [4.233, 0.57, 20.15], [5.597, 5.878, 21.994], [5.268, 4.129, 23.808], [1.432, 6.784, 15.923], [4.121, 5.875, 23.378], [8.128, 2.374, 21.808], [5.548, 0.533, 18.664], [1.463, 0.626, 22.276], [6.471, 2.295, 18.248], [0.335, 0.623, 18.215], [4.62, 6.096, 17.78], [5.885, 7.707, 18.294], [0.349, 9.376, 21.996], [8.123, 5.878, 21.807], [1.641, 4.346, 20.202], [4.842, 0.299, 15.42], [9.546, 3.806, 20.036], [1.458, 7.625, 22.272], [5.771, 4.285, 18.2], [2.941, 2.275, 19.601], [7.0, 7.723, 20.078], [2.832, 0.631, 23.752], [8.49, 2.841, 16.035], [0.025, 7.62, 23.806], [3.253, 5.91, 19.717], [5.268, 7.626, 23.81], [1.677, 0.617, 20.001], [6.933, 0.6, 20.182], [8.086, 0.626, 23.77], [3.109, 5.53, 16.348], [4.122, 2.375, 23.381], [1.134, 2.749, 18.506], [2.871, 5.872, 21.79], [0.939, 9.396, 12.138], [1.459, 4.124, 22.274], [2.877, 9.387, 21.791], [9.485, 7.536, 19.69], [5.603, 9.379, 21.999], [8.168, 2.256, 19.643], [4.186, 4.014, 19.552], [2.828, 4.127, 23.747], [9.38, 2.372, 23.391], [0.343, 5.873, 21.991], [10.16, 5.348, 18.37], [8.083, 7.626, 23.764], [6.713, 4.126, 22.29], [0.025, 4.123, 23.809], [9.186, 2.144, 17.772], [2.875, 2.374, 21.79], [6.987, 9.551, 18.079], [2.829, 7.628, 23.742], [6.304, 7.662, 16.175], [8.456, 9.338, 19.6], [9.748, 9.419, 17.976], [9.377, 5.872, 23.39], [7.135, 5.945, 18.219], [8.082, 4.125, 23.764], [8.132, 9.384, 21.808], [8.479, 5.793, 19.709], [0.029, 0.623, 23.811], [1.816, 7.574, 20.087], [6.717, 0.627, 22.293], [4.363, 7.616, 19.814], [5.602, 2.376, 22.0], [6.712, 7.627, 22.291], [6.949, 4.072, 16.43], [6.663, 9.675, 15.335], [3.014, 10.485, 16.563], [4.048, 3.076, 13.509], [5.333, 2.444, 15.296], [0.282, 5.752, 14.307], [9.619, 4.098, 15.105], [4.461, 9.364, 18.011], [3.76, 1.485, 17.896], [1.157, 0.84, 16.458], [4.293, 3.817, 16.66], [6.803, 8.679, 13.103], [4.608, 5.612, 14.629], [5.643, 9.824, 11.481], [6.73, 5.806, 15.125], [2.286, 4.68, 14.599], [9.422, 0.658, 19.872], [3.907, 2.092, 11.384], [0.6, 7.495, 18.085], [2.394, 2.973, 10.203], [6.989, 4.126, 20.051]]}, "structure_after_r2SCAN": {"cell_angstrom": [10.5, 10.5, 29.0], "elements": "O O O Si O Si O Si O O O Si Si O Si O Si O O Si O O O Si Si O O O Si Si O Si O Si O Si O Si O Si O O Si O Si O O O O Si O O O O O O O O O O Si O Si O Si O O O O O Si O Hf Hf O Hf O O O O O O Hf O Hf Hf O Hf O Hf O O O O O Hf Hf Hf O O Hf O Hf O O O O Hf Hf O O O Hf O O O Hf O O Hf O O O Hf O O O O O O Hf O Hf O O O Hf O O Hf O O Hf O Tb Tm O Tm Tb O O O O O O O Tm Tm O O Tb Tb O O", "tags": "11101001101000111110100100000011100101010110010010110101001111001000111022211212212212111122111211121212112121212212112221222121211121221212122111111111111111111111", "positions_angstrom": [[2.443, 5.831, 9.838], [5.896, 1.278, 12.179], [4.671, 0.415, 9.822], [3.048, 6.274, 8.419], [5.742, 5.824, 9.732], [3.704, 4.766, 5.954], [3.866, 1.414, 7.464], [6.657, 2.696, 12.402], [2.146, 9.883, 9.977], [5.513, 8.206, 5.339], [8.337, 6.755, 14.071], [8.765, 9.824, 6.272], [5.03, 0.634, 8.281], [2.208, 0.648, 5.515], [2.348, 9.244, 11.468], [1.329, 8.95, 17.707], [5.658, 7.284, 8.977], [8.973, 8.069, 11.8], [8.435, 1.57, 9.815], [8.962, 6.721, 6.463], [0.934, 6.07, 12.118], [8.94, 5.704, 7.742], [10.147, 10.12, 5.427], [2.348, 6.189, 11.403], [7.987, 1.631, 8.258], [7.657, 6.452, 5.492], [0.04, 3.918, 8.9], [5.44, 9.821, 7.389], [5.764, 9.775, 5.782], [8.961, 4.293, 8.539], [6.051, 3.705, 11.242], [7.779, 7.392, 12.682], [0.645, 1.346, 8.92], [3.611, 1.467, 5.864], [2.461, 5.691, 5.351], [-0.147, 3.561, 18.742], [8.666, 0.412, 7.461], [9.131, 1.676, 11.261], [1.766, 6.825, 7.597], [0.866, 10.257, 9.039], [6.324, 6.992, 7.536], [8.103, 4.547, 9.894], [3.448, 4.38, 13.506], [6.371, 1.542, 8.331], [6.106, 6.777, 5.931], [9.188, 0.189, 11.914], [8.414, 3.063, 7.609], [5.112, 5.533, 5.528], [2.96, 7.742, 11.525], [1.471, 6.856, 5.988], [6.217, 8.412, 9.956], [10.145, 9.473, 9.805], [4.819, 0.511, 5.187], [7.139, 0.963, 14.979], [8.879, 8.308, 6.868], [7.182, 6.062, 11.914], [3.632, 4.993, 7.574], [3.628, 3.132, 5.541], [3.469, 10.207, 12.151], [0.054, 2.421, 11.161], [9.908, 9.321, 11.41], [6.439, 3.399, 13.822], [1.202, 9.896, 5.934], [1.726, 8.403, 5.454], [6.78, 5.068, 10.676], [1.096, 9.805, 7.538], [4.09, 7.516, 8.617], [7.354, 10.024, 5.455], [8.259, 2.569, 12.267], [3.422, 5.16, 12.1], [0.828, 2.751, 9.734], [10.402, 6.494, 5.721], [3.556, 8.861, 22.986], [8.813, 8.856, 22.998], [4.703, 0.108, 23.42], [2.556, 8.794, 19.331], [1.642, 5.146, 17.737], [-0.223, 1.856, 21.601], [3.689, 0.068, 19.742], [5.028, 5.36, 21.6], [4.699, 3.61, 23.415], [1.146, 6.498, 15.636], [3.552, 5.357, 22.985], [7.559, 1.856, 21.415], [4.953, 0.038, 18.2], [0.894, 0.108, 21.883], [5.874, 1.792, 17.906], [-0.178, 0.108, 17.823], [4.128, 5.605, 17.549], [5.363, 7.229, 17.937], [-0.22, 8.857, 21.602], [7.554, 5.359, 21.414], [1.086, 3.82, 19.818], [4.669, -0.062, 15.565], [8.997, 3.292, 19.646], [0.889, 7.106, 21.879], [5.265, 3.795, 17.905], [2.382, 1.78, 19.229], [6.456, 7.233, 19.685], [2.263, 0.112, 23.358], [8.166, 2.496, 15.664], [-0.544, 7.102, 23.413], [2.727, 5.414, 19.367], [4.698, 7.108, 23.416], [1.113, 0.119, 19.645], [6.371, 0.073, 19.768], [7.517, 0.108, 23.376], [2.728, 5.089, 16.081], [3.553, 1.857, 22.987], [0.584, 2.236, 18.109], [2.302, 5.354, 21.396], [0.864, 9.234, 12.153], [0.89, 3.606, 21.88], [2.308, 8.868, 21.398], [8.938, 7.052, 19.308], [5.034, 8.861, 21.606], [7.609, 1.731, 19.254], [3.645, 3.506, 19.225], [2.259, 3.609, 23.354], [8.811, 1.853, 22.997], [-0.226, 5.355, 21.597], [9.642, 4.856, 18.006], [7.514, 7.108, 23.371], [6.144, 3.608, 21.897], [-0.544, 3.605, 23.415], [8.653, 1.68, 17.407], [2.306, 1.855, 21.397], [6.469, 9.105, 17.69], [2.26, 7.11, 23.348], [5.928, 7.214, 15.914], [7.91, 8.856, 19.225], [9.175, 8.935, 17.549], [8.808, 5.354, 22.996], [6.667, 5.458, 17.797], [7.513, 3.607, 23.371], [7.563, 8.865, 21.415], [7.972, 5.293, 19.323], [-0.54, 0.105, 23.418], [1.26, 7.072, 19.681], [6.148, 0.109, 21.9], [3.811, 7.131, 19.505], [5.033, 1.858, 21.607], [6.143, 7.109, 21.898], [6.55, 3.495, 16.232], [6.522, 9.29, 15.321], [2.497, 9.966, 16.151], [3.843, 2.809, 13.314], [5.076, 2.069, 15.085], [-0.014, 5.573, 14.035], [8.987, 4.154, 14.935], [3.892, 8.799, 17.644], [3.095, 0.952, 17.529], [0.604, 0.332, 16.035], [3.842, 3.325, 16.394], [6.653, 8.538, 13.033], [4.394, 5.213, 14.562], [5.568, 9.698, 11.46], [6.695, 5.379, 15.017], [1.992, 4.367, 14.279], [8.884, 0.154, 19.47], [3.756, 1.9, 11.257], [0.088, 7.02, 17.714], [2.352, 2.966, 10.103], [6.46, 3.638, 19.678]]}, "notes_on_the_results": {"known_limit": "Where our DFT code holds a lanthanide's 4f shell in the core, it uses pslibrary's PAW files with an added f projector. That projector was set by agreement with VASP, so a repeat in VASP isn't wholly independent. "}, "run_times": ["melt and quench of 2 cells with the learned potential PET-MAD, 64 runs (164 atoms): 1,967 to 5,433 s each on 4 vCPUs (AMD EPYC, Intel Xeon).", "r²SCAN relaxation in our DFT code, 128 runs (164 atoms): 155 to 978 s each on 16 vCPUs (AMD EPYC, Intel Xeon).", "HSE06 single point in our DFT code, 4 runs (164 atoms): 608 to 1,750 s each on 16 vCPUs (AMD EPYC, Intel Xeon)."]}